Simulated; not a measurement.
{"formula": "Rb2MoCl6", "space_group": "R-3m", "property": "band gap and magnetic moments under pressure", "method": {"name": "r²SCAN+U+rVV10 (U = 2.7 eV on Mo), from cells of slightly less and more volume with the shape and atoms relaxed, at 0 K", "program": "dft", "known_error": "In our tests of r²SCAN on nine mostly stiff crystals without moments, the gap's dE/d ln V was on average 1.0 eV from the measured one and its dE/dP 7 meV per GPa, though a soft crystal's error per GPa can be many times that, and those tests say nothing of a magnet's slopes."}, "notes": ["The remaining notes are on the crystal's structure and ground state.", "r²SCAN+U+rVV10 can choose the wrong magnetic order, or give one to a crystal that really has none.", "With a U, an order of the d orbitals can distort a crystal far more than it really does."], "caution": "Some of these results are doubtful; see the notes after them.", "values": {"gap_slope_with_pressure_meV_per_GPa": null, "gap_slope_with_log_volume_eV": null, "least_direct_gap_slope_with_log_volume_eV": null, "log_moment_slope_with_log_volume": null, "hydrostatic_bulk_modulus_GPa": null}, "structure": {"cell": {"a": 7.001, "c": 17.233}, "sites": [["Rb", "6c", 0, 0, 0.2499], ["Mo", "3a", 0, 0, 0], ["Cl", "18h", 0.161, 0.839, 0.0807]], "relaxed_in": "r²SCAN+U+rVV10 (U = 2.7 eV on Mo)", "starting_structure": "a calculated one, made by putting other elements into a structure from the Materials Project or the Crystallography Open Database and relaxing it with the learned potential PET-OMat"}, "ground_state": {"method": "r²SCAN+U+rVV10", "program": "dft", "energy_above_hull_meV_per_atom": 0, "band_gap_eV": 1.25, "magnetic_order": "antiferromagnetic", "kind_of_order_is_decided_in_this_method": false}, "notes_on_the_results": {"notes": ["Under pressure the cell has a strain that costs next to nothing, so no slope is given.", "Its elastic constants didn't settle whether the structure is mechanically stable, and these results are for it with its symmetry kept.", "The remaining notes are on the crystal's structure and ground state.", "The crystal's structure is within 0.1 Å of space group Fm-3m.", "The crystal's relaxation began in space group Fm-3m with 9 atoms in the primitive cell, and didn't keep that symmetry.", "The magnetic order is undecided, since the lowest states are too close to rank with confidence. The spins lie 7.0 Å or more apart and hardly couple, so they would be paramagnetic at all but the lowest temperatures.", "The gap depends on the order: in r²SCAN+U+rVV10 and on the same k-points, another state, with a net moment of 2.0 μB per formula unit, has a gap that is 0.24 eV narrower.", "The gap in r²SCAN+U+rVV10 may be too narrow, but a U on Mo or W can also open a gap in a crystal that is really a metal."]}, "run_times": {"this_property": ["r²SCAN+U+rVV10 relaxation in a fixed cell, 5 runs (18 atoms, 81 k-points, spin-polarised): from 19 s to 45 s (both of those: 4 steps) on 16 vCPUs, summing to 2.8 min."]}}